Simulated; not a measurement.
{"formula": "TbFeO3", "space_group": "Pnma", "property": "dielectric response", "method": {"name": "PBEsol+U (U = 3.5 eV on Fe) perturbation theory, at 0 K, in its magnetic order", "program": "our DFT code", "known_error": "In our tests of PBEsol on magnetic insulators, nearly all with a U, the electronic permittivity was typically 17% above the measured one (17 crystals, whose mean errors ran from 5 to 40%), and the static one typically 15% off, mostly too high, and at worst by about 43% (19, many measured at room temperature)."}, "notes": ["The indices and the reflectance, at normal incidence, hold well below the gap and above the vibrations, and the polarisability is by Clausius and Mossotti's relation. A single permittivity is a mean over directions, and the single index and the reflectance follow from the mean electronic permittivity. The principal indices are listed lowest first, and the birefringence is their spread.", "Tensors have x along a and y in the plane of a and b, and a Born tensor is that of the atom at its site's listed position, with a row for each direction of the field. An element's sites are numbered in the structure's order.", "The listed frequencies are harmonic, at Γ and transverse, with each degenerate set given once. Stability away from Γ wasn't calculated.", "The remaining notes are on the crystal's structure and ground state.", "Tb is calculated as trivalent, with its 4f electrons held in the core, so their moment and levels are left out. Its PAW file is pslibrary's, regenerated with an added f projector that was set by agreement with VASP.", "In our tests on oxides, the gap in r²SCAN with a U missed measured ones by 0.5 eV on average, and was about as often too wide as too narrow.", "r²SCAN+U can choose the wrong magnetic order, or give one to a crystal that really has none."], "caution": "The crystal's structure or ground state is in some doubt; see the notes after the results.", "structure": {"cell": {"a": 5.609, "b": 7.638, "c": 5.297}, "sites": [["Tb", "4c", 0.068, 0.25, 0.4812], ["Fe", "4a", 0, 0, 0], ["O", "4c", 0.462, 0.25, 0.6097], ["O", "8d", 0.1967, 0.5566, 0.6942]], "relaxed_in": "r²SCAN+U (U = 2.5 eV on Fe)", "starting_structure": "a measured one from the Crystallography Open Database"}, "values": {"static_permittivity": 26.6, "electronic_permittivity": 6.45, "ionic_permittivity": 20.2, "refractive_index": 2.54, "principal_refractive_indices": [2.507, 2.528, 2.582], "birefringence": 0.075, "reflectance_below_the_gap": 0.189, "electronic_polarisability_Å3_per_formula_unit": 8.64, "static_permittivity_tensor": [[25.6, 0, 0], [0, 26.8, 0], [0, 0, 27.5]], "electronic_permittivity_tensor": [[6.67, 0, 0], [0, 6.29, 0], [0, 0, 6.39]], "born_charges_e": [{"site": "Tb", "mean": 3.89, "tensor": [[4.02, 0, 0.2], [0, 3.62, 0], [0.25, 0, 4.04]]}, {"site": "Fe", "mean": 4.07, "tensor": [[4.21, -0.11, -0.06], [-0.14, 4.04, -0.16], [0.27, 0.28, 3.97]]}, {"site": "O1", "mean": -2.67, "tensor": [[-2.14, 0, -0.45], [0, -3.28, 0], [-0.3, 0, -2.59]]}, {"site": "O2", "mean": -2.65, "tensor": [[-3.04, 0.17, 0.49], [0.19, -2.19, -0.04], [0.51, -0.09, -2.71]]}], "infrared_active_frequencies_cm-1": [100, 111, 158, 161, 174, 191, 234, 244, 256, 276, 288, 298, 309, 320, 332, 345, 349, 396, 424, 483, 498, 509, 519, 521, 538], "permittivity_that_each_adds": [0.03, 0.06, 0.47, 2.45, 1.84, 0.03, 2.58, 3.02, 1.83, 0.61, 0.03, 0.17, 3.02, 0.04, 0.01, 0.39, 1.61, 0.93, 0.43, 0.02, 0.03, 0.18, 0.27, 0.0, 0.11], "other_optical_frequencies_cm-1": [78, 108, 111, 124, 135, 136, 158, 161, 194, 232, 247, 259, 297, 305, 307, 330, 346, 353, 356, 404, 411, 414, 415, 454, 476, 481, 481, 511, 526, 583, 599, 626], "highest_polar_longitudinal_frequency_cm-1": 618}, "measured": ["The measured static permittivity is 20.5, along a, at room temperature, by infrared reflectivity, on a single crystal (Dubrovin et al., arXiv:2410.11780, 2024). In this crystal's measurements the axes have been renamed where needed, so that a, b and c should be those of about 5.60, 7.63 and 5.33 Å. The papers and the calculated cell may name them otherwise.", "The measured static permittivity is 22.6, along b, at room temperature, by infrared reflectivity, on a single crystal (Dubrovin et al., arXiv:2410.11780, 2024). In this crystal's measurements the axes have been renamed where needed, so that a, b and c should be those of about 5.60, 7.63 and 5.33 Å. The papers and the calculated cell may name them otherwise.", "The measured static permittivity is 21.7, along c, at room temperature, by infrared reflectivity, on a single crystal (Dubrovin et al., arXiv:2410.11780, 2024). In this crystal's measurements the axes have been renamed where needed, so that a, b and c should be those of about 5.60, 7.63 and 5.33 Å. The papers and the calculated cell may name them otherwise.", "The measured electronic permittivity is 4.82, along a, at room temperature, by infrared reflectivity, on a single crystal (Dubrovin et al., arXiv:2410.11780, 2024). In this crystal's measurements the axes have been renamed where needed, so that a, b and c should be those of about 5.60, 7.63 and 5.33 Å. The papers and the calculated cell may name them otherwise.", "The measured electronic permittivity is 4.79, along b, at room temperature, by infrared reflectivity, on a single crystal (Dubrovin et al., arXiv:2410.11780, 2024). In this crystal's measurements the axes have been renamed where needed, so that a, b and c should be those of about 5.60, 7.63 and 5.33 Å. The papers and the calculated cell may name them otherwise.", "The measured electronic permittivity is 4.81, along c, at room temperature, by infrared reflectivity, on a single crystal (Dubrovin et al., arXiv:2410.11780, 2024). In this crystal's measurements the axes have been renamed where needed, so that a, b and c should be those of about 5.60, 7.63 and 5.33 Å. The papers and the calculated cell may name them otherwise.", "A static permittivity can change greatly with temperature where a phonon is soft.", "Measured: electronic permittivity 4.81 (orthorhombic perovskite, single crystal, along c, 300 K, infrared reflectivity fit).", "Measured: electronic permittivity 4.79 (orthorhombic perovskite, single crystal, along b, 300 K, infrared reflectivity fit).", "Measured: electronic permittivity 4.82 (orthorhombic perovskite, single crystal, along a, 300 K, infrared reflectivity fit).", "Measured: static permittivity 20.5 (orthorhombic perovskite, single crystal, along a, 300 K, infrared reflectivity fit)."], "ground_state": {"method": "r²SCAN+U", "program": "our DFT code", "energy_above_hull_meV_per_atom": 0, "magnetic_order_without_4f_moments": "antiferromagnetic"}, "notes_on_the_results": {"notes": ["Perturbation theory here doesn't take r²SCAN+U with spin, so the crystal was relaxed again in PBEsol+U, with a U of 3.5 eV on Fe. These results are for that crystal, and the structure that is given is the one from which it began. The new cell is 1.1% smaller, and its gap on the k-mesh is 2.04 eV.", "Of the 20.2 that the ions add to the mean permittivity, 3.02 comes from the vibration at 309 cm⁻¹ (kinetic energy 52% Fe and 47% O), 3.02 from that at 244 cm⁻¹ (65% Fe and 33% O) and 2.58 from that at 234 cm⁻¹ (55% O and 42% Fe). The lowest vibration that adds 0.1 or more is at 158 cm⁻¹ (66% Fe, 23% Tb and 11% O), and adds 0.47. The polar vibrations' mean frequency, weighted by what each adds and taken over inverse squares, is 233 cm⁻¹.", "The lowest optical vibration's kinetic energy is 79% Tb and 13% O, and the highest one's 100% O.", "The structure's symmetry forbids piezoelectricity.", "The remaining notes are on the crystal's structure and ground state.", "Learned potentials relaxed some other structures of this formula and put them higher, and DFT didn't calculate them, so one may still be lower."]}, "run_times": {"this_property": ["Our DFT code, PBEsol+U single point (20 atoms, 36 k-points, spin-polarised): 15 s on 4 vCPUs (AMD EPYC).", "Our DFT code, PBEsol+U single point (20 atoms, 180 k-points, spin-polarised): 20 s on 16 vCPUs (AMD EPYC).", "Our DFT code, PBEsol+U relaxation (20 atoms, 36 k-points, spin-polarised, 6 steps): 28 s on 16 vCPUs (AMD EPYC).", "Our DFT code, PBEsol+U single point with band energies, 2 runs (20 atoms, 180 k-points, spin-polarised): 27 s (bands at 5 k-points) and 31 s (bands at 102 k-points) on 16 vCPUs (AMD EPYC).", "Our DFT code, PBEsol+U DFPT Γ-point phonons, permittivity and Born charges with their ground state (20 atoms, 72 k-points, 288-point k-mesh for the field's response in a reduced basis, spin-polarised): 33 min on 16 vCPUs (AMD EPYC).", "Together these used 9.2 vCPU-hours."]}}